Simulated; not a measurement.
{"material": "ZrO2 with In on 6.25% of the cation sites and Ta on 6.25% of the cation sites, stress-free", "series": ["Fluorite oxides with 2 In on cation sites and 2 Ta on cation sites, in a cell of 32 formula units, stress-free: the host changes", "ZrO2 with 2 X on cation sites and 2 Ta on cation sites, in a cell of 32 formula units, stress-free: the element X changes", "ZrO2 with n In on cation sites and n Ta on cation sites, in a cell of 32 formula units, stress-free: the number n changes"], "method": "Plane-wave PAW DFT in our DFT code, with static nuclei, in a neutral periodic cell of 32 formula units, Zr28In2Ta2O64. Structures were searched with the learned potential PET-MAD, which also proposed the steps, and relaxed on r²SCAN+rVV10's forces at the k-point (¼, ¼, ¼). Values in r²SCAN, PBEsol and LDA are each relaxed again in that functional, on its own lattice, and HSE06's are single points on the r²SCAN+rVV10 structures. Energies, gaps and charges are taken on four k-points that include Γ, after a search for lower electronic states, which also tries spin in the main method, and in the others if the gap is narrow. A gap is between the last filled and the first empty level there, a defect's included. The smooth cutoff is centred at 570 eV, or 510 eV in HSE06. The cell's edges are free and its angles held, but for the monoclinic phase's own. The polar phase's long axis is a, its polar and spacer layers alternate along b, and its polar axis is c. Space groups are those of the pure oxides. Each phase was tested for a plateau by relaxing its atoms further, towards 0.001 eV/Å, and then its cell if they moved, and any fall of over 0.5 meV per formula unit was kept. The cations are in one fixed quasi-random arrangement. Coordinations are Hoppe's effective ones, with their weighted bond lengths. The search for the tetragonal phase leans against forms in which Hf and Zr lose their eighth bond, and of two searches for a sevenfold phase, one that keeps it whole is preferred to one that half collapses. Two cells' levels are lined up by the mean electrostatic potential at their O atoms. There is no vibrational, surface or interface energy.", "known_errors": ["The checks against measurements give mean differences, for r²SCAN+rVV10 unless another method is named. Our marks were set beforehand. A value's is in brackets, and changes between compositions or stresses have to be within 50% of their size, with 80% going the right way.", "The polar phase's lattice constants, against measured ones of HfO2 with Ce, Y or Zr and of ZrO2: 0.6% off on 16 values (mark 1%). This met our marks.", "The HSE06 gap, against a film of Hf0.5Zr0.5O2: 6% too high on 1 value (mark 10%). This met our marks.", "The tetragonal phase's energy over the monoclinic's at 0 K, against the heats of that change in hot HfO2 and ZrO2: 28% too high on 2 values (mark 30%); the change is 98% off. This missed our marks.", "Whether the dopants with which one lab found a high remanent polarisation (Y, La, Sr, Ba, Nd, Sm and Er) favour polar over monoclinic HfO2, at 6.25%, more than those with a low one (Al, Ga, In, Mg, Co and Ni): 42 of 42 pairs go the right way. This met our marks. The order within either group wasn't tested.", "Which way HfO2's phases move with more Y, Sr, Ba, Mg or Ce, against experiment: 5 of 6 go the right way. This met our marks. The wrong one is Mg's.", "Other dopants weren't checked, nor the effects of vacancies or strain.", "VASP's r²SCAN+rVV10 differs by 6% on 23 energies (of 36 meV per formula unit on average).", "In undoped crystals, on 33 energies (of 47 meV per formula unit on average), the differences from the RPA are 6% for r²SCAN+rVV10, 33% for r²SCAN, 13% for PBEsol, 35% for LDA and 50% for HSE06.", "A doped cell's stress-free phases are searched twice, the second time harder. So a lower form may remain.", "Another quasi-random arrangement of the dopants changed 84 energies between phases by 24% on average, and 28 meV per formula unit at most."], "doubts": ["Some of these results are doubtful; see the notes after them."], "energy_over_the_polar_phase_meV_per_formula_unit": {"monoclinic (P2₁/c)": {"r²SCAN+rVV10": -28.1, "r²SCAN": -43.9, "PBEsol": -45.7, "LDA": -32.8, "HSE06": -55.4, "methods_agree_on_the_sign": "yes"}, "antipolar orthorhombic (Pbca)": {"r²SCAN+rVV10": -12.6, "r²SCAN": -8.1, "PBEsol": -9.8, "LDA": -12.1, "HSE06": -5.2, "methods_agree_on_the_sign": "yes"}, "tetragonal (P4₂/nmc)": {"r²SCAN+rVV10": 32.4, "r²SCAN": 33.5, "PBEsol": 31.6, "LDA": 21.9, "HSE06": 34.7, "methods_agree_on_the_sign": "yes"}, "non-polar orthorhombic (Pbcn)": {"r²SCAN+rVV10": 83.9, "r²SCAN": 46.3, "PBEsol": 82.7, "HSE06": 22.1, "methods_agree_on_the_sign": "yes among these, but there is no value in LDA"}}, "lowest_of_these": {"r²SCAN+rVV10": "monoclinic", "r²SCAN": "monoclinic", "PBEsol": "monoclinic", "LDA": "monoclinic", "HSE06": "monoclinic"}, "r²SCAN+rVV10_over_the_polar_phase_in_two_other_quasi_random_arrangements_searched_once_meV_per_formula_unit": [{"monoclinic": -32.6, "antipolar": -15.2, "tetragonal": 25.3}, {"monoclinic": -30.0, "antipolar": -14.5, "tetragonal": 34.7, "Pbcn": 81.3}], "changes": {"from": "ZrO2, stress-free", "the monoclinic (P2₁/c) phase's energy over the polar phase's, in meV per formula unit": {"r²SCAN+rVV10": 6.1, "r²SCAN": 6.5, "PBEsol": 7.0, "LDA": 6.7, "HSE06": 7.3, "methods_agree_on_the_sign": "yes"}, "the antipolar orthorhombic (Pbca) phase's energy over the polar phase's, in meV per formula unit": {"r²SCAN+rVV10": 1.2, "r²SCAN": 1.9, "PBEsol": 1.4, "LDA": 1.1, "HSE06": 2.2, "methods_agree_on_the_sign": "too close to tell"}, "the tetragonal (P4₂/nmc) phase's energy over the polar phase's, in meV per formula unit": {"r²SCAN+rVV10": 5.6, "r²SCAN": 3.1, "PBEsol": 5.6, "LDA": 11.8, "HSE06": 3.0, "methods_agree_on_the_sign": "yes"}, "the polar phase's gap, in eV": {"r²SCAN+rVV10": -0.23, "r²SCAN": -0.22, "PBEsol": -0.21, "LDA": -0.24, "HSE06": -0.23, "methods_agree_on_the_sign": "yes"}, "the polar phase's last filled and first empty levels, in eV": {"HSE06": [0.03, -0.2]}}, "phases": {"polar orthorhombic (Pca2₁)": {"search": "PET-MAD relaxed 51 starts, of which 51 kept this phase, and r²SCAN+rVV10 refined 2.", "r²SCAN+rVV10": {"a_b_c_A": [5.268, 5.052, 5.08], "volume_per_cation_site_A3": 33.8, "by_element": {"In": {"coordination": 6.5, "bond_A": 2.195, "bader_charge_e": 2.03}, "Zr": {"coordination": 6.7, "bond_A": 2.145, "bader_charge_e": 2.69}, "Ta": {"coordination": 6.6, "bond_A": 2.044, "bader_charge_e": 3.04}, "O": {"coordination": 3.4, "bond_A": 2.138, "bader_charge_e": -1.34}}, "mean_anion_shifts_from_fluorite_A": {"tetragonal_along_a": 0.36, "polar_along_c": 0.285, "antipolar_along_c": 0.283}, "rms_shift_from_the_pure_phase_A": 0.06}, "r²SCAN": {"a_b_c_A": [5.286, 5.063, 5.095]}, "PBEsol": {"a_b_c_A": [5.257, 5.044, 5.07]}, "LDA": {"a_b_c_A": [5.212, 5.009, 5.029]}, "gap_eV": {"r²SCAN+rVV10": 4.17, "r²SCAN": 4.18, "PBEsol": 3.66, "LDA": 3.66, "HSE06": 5.29}}, "monoclinic (P2₁/c)": {"search": "PET-MAD relaxed 51 starts, of which 51 kept this phase, and r²SCAN+rVV10 refined 2.", "r²SCAN+rVV10": {"a_b_c_A": [5.283, 5.12, 5.224], "angles_deg": [90.0, 90.0, 99.0], "volume_per_cation_site_A3": 34.89, "by_element": {"In": {"coordination": 6.5, "bond_A": 2.192, "bader_charge_e": 2.04}, "Zr": {"coordination": 6.7, "bond_A": 2.141, "bader_charge_e": 2.68}, "Ta": {"coordination": 6.6, "bond_A": 2.046, "bader_charge_e": 3.04}, "O": {"coordination": 3.4, "bond_A": 2.136, "bader_charge_e": -1.33}}}, "r²SCAN": {"a_b_c_A": [5.327, 5.146, 5.215], "angles_deg": [90.0, 90.0, 99.2]}, "PBEsol": {"a_b_c_A": [5.292, 5.122, 5.205], "angles_deg": [90.0, 90.0, 99.4]}, "LDA": {"a_b_c_A": [5.234, 5.077, 5.175], "angles_deg": [90.0, 90.0, 99.3]}, "gap_eV": {"r²SCAN+rVV10": 4.02, "r²SCAN": 4.0, "PBEsol": 3.46, "LDA": 3.48, "HSE06": 5.09}, "last_filled_and_first_empty_levels'_shifts_from_the_polar_phase_eV": {"HSE06": [-0.01, -0.2]}}, "antipolar orthorhombic (Pbca)": {"search": "PET-MAD relaxed 51 starts, of which 51 kept this phase, and r²SCAN+rVV10 refined 2.", "r²SCAN+rVV10": {"a_b_c_A": [5.252, 5.025, 5.079], "volume_per_cation_site_A3": 33.51, "by_element": {"In": {"coordination": 6.8, "bond_A": 2.208, "bader_charge_e": 2.04}, "Zr": {"coordination": 6.8, "bond_A": 2.148, "bader_charge_e": 2.69}, "Ta": {"coordination": 6.8, "bond_A": 2.052, "bader_charge_e": 3.04}, "O": {"coordination": 3.4, "bond_A": 2.141, "bader_charge_e": -1.34}}}, "r²SCAN": {"a_b_c_A": [5.262, 5.038, 5.094]}, "PBEsol": {"a_b_c_A": [5.242, 5.017, 5.069]}, "LDA": {"a_b_c_A": [5.204, 4.981, 5.028]}, "gap_eV": {"r²SCAN+rVV10": 4.15, "r²SCAN": 4.14, "PBEsol": 3.62, "LDA": 3.64, "HSE06": 5.26}, "last_filled_and_first_empty_levels'_shifts_from_the_polar_phase_eV": {"HSE06": [-0.12, -0.15]}}, "tetragonal (P4₂/nmc)": {"search": "PET-MAD relaxed 59 starts, of which 58 kept this phase, and r²SCAN+rVV10 refined 6.", "r²SCAN+rVV10": {"a_b_c_A": [5.22, 5.081, 5.079], "volume_per_cation_site_A3": 33.68, "by_element": {"In": {"coordination": 5.8, "bond_A": 2.173, "bader_charge_e": 2.03}, "Zr": {"coordination": 6.5, "bond_A": 2.148, "bader_charge_e": 2.7}, "Ta": {"coordination": 5.6, "bond_A": 2.002, "bader_charge_e": 3.03}, "O": {"coordination": 3.2, "bond_A": 2.137, "bader_charge_e": -1.34}}, "rms_shift_from_the_pure_phase_A": 0.12, "share_of_Hf_and_Zr_with_eight_bonds_of_those_that_vacancies_allow": 1}, "r²SCAN": {"a_b_c_A": [5.246, 5.092, 5.09]}, "PBEsol": {"a_b_c_A": [5.203, 5.071, 5.07]}, "LDA": {"a_b_c_A": [5.137, 5.033, 5.032]}, "gap_eV": {"r²SCAN+rVV10": 4.36, "r²SCAN": 4.38, "PBEsol": 3.82, "LDA": 3.8, "HSE06": 5.48}, "last_filled_and_first_empty_levels'_shifts_from_the_polar_phase_eV": {"HSE06": [-0.15, 0.04]}}, "non-polar orthorhombic (Pbcn)": {"search": "PET-MAD relaxed 51 starts, of which 51 kept this phase, and r²SCAN+rVV10 refined 2.", "r²SCAN+rVV10": {"a_b_c_A": [5.639, 5.001, 5.185], "volume_per_cation_site_A3": 36.56, "by_element": {"In": {"coordination": 5.9, "bond_A": 2.15, "bader_charge_e": 2.03}, "Zr": {"coordination": 5.7, "bond_A": 2.094, "bader_charge_e": 2.7}, "Ta": {"coordination": 5.7, "bond_A": 1.984, "bader_charge_e": 3.05}, "O": {"coordination": 2.8, "bond_A": 2.087, "bader_charge_e": -1.34}}}, "r²SCAN": {"a_b_c_A": [5.728, 4.973, 5.227]}, "PBEsol": {"a_b_c_A": [5.68, 4.972, 5.192]}, "gap_eV": {"r²SCAN+rVV10": 4.66, "r²SCAN": 4.64, "PBEsol": 4.12, "HSE06": 5.78}, "last_filled_and_first_empty_levels'_shifts_from_the_polar_phase_eV": {"HSE06": [-0.29, 0.2]}}}, "r²SCAN+rVV10_structure_of_the_polar_phase": {"cell_A": [[10.536, 0.0, 0.0], [0.0, 10.103, 0.0], [0.0, 0.0, 10.159]], "fractional_positions": {"In": "0.0160 0.0066 0.0037; 0.5181 0.5033 0.5036", "Zr": "0.0167 0.0088 0.4987; 0.9849 0.2410 0.2493; 0.9859 0.2394 0.7499; 0.0144 0.5091 0.0002; 0.0136 0.5081 0.4997; 0.9833 0.7431 0.2521; 0.9831 0.7430 0.7512; 0.2353 0.0096 0.2483; 0.2334 0.0088 0.7504; 0.2637 0.2407 0.9974; 0.2664 0.2420 0.4986; 0.2341 0.5073 0.7499; 0.2667 0.7434 0.9969; 0.2642 0.7414 0.5003; 0.5145 0.0090 0.0016; 0.5144 0.0075 0.4977; 0.4867 0.2444 0.2533; 0.4843 0.2398 0.7502; 0.5155 0.5083 0.9982; 0.4852 0.7395 0.2499; 0.7353 0.0099 0.2486; 0.7370 0.0089 0.7534; 0.7657 0.2426 0.0007; 0.7660 0.2407 0.5009; 0.7334 0.5098 0.2497; 0.7344 0.5082 0.7498; 0.7668 0.7445 0.0001; 0.7636 0.7412 0.4997", "Ta": "0.2330 0.5105 0.2492; 0.4843 0.7395 0.7468", "O": "0.1359 0.1503 0.1288; 0.1177 0.1447 0.3759; 0.1341 0.1431 0.6245; 0.1211 0.1479 0.8731; 0.0697 0.4168 0.1872; 0.1873 0.4134 0.4210; 0.0682 0.4085 0.6776; 0.1849 0.4127 0.9314; 0.1415 0.6406 0.1291; 0.1149 0.6415 0.3737; 0.1352 0.6420 0.6249; 0.1153 0.6437 0.8766; 0.0698 0.9081 0.1895; 0.1864 0.9100 0.4317; 0.0697 0.9071 0.6774; 0.1874 0.9079 0.9270; 0.3840 0.1145 0.1264; 0.3669 0.1031 0.3758; 0.3834 0.1028 0.6257; 0.3668 0.1043 0.8765; 0.3127 0.3531 0.1855; 0.4327 0.3335 0.4313; 0.3165 0.3402 0.6795; 0.4320 0.3405 0.9317; 0.3807 0.6016 0.1258; 0.3537 0.6074 0.3673; 0.3886 0.6114 0.6264; 0.3688 0.6094 0.8708; 0.3217 0.8448 0.1718; 0.4338 0.8372 0.4305; 0.3217 0.8345 0.6864; 0.4393 0.8371 0.9209; 0.6340 0.1450 0.1260; 0.6161 0.1424 0.3751; 0.6338 0.1380 0.6262; 0.6137 0.1450 0.8772; 0.5662 0.4099 0.1781; 0.6879 0.4054 0.4257; 0.5693 0.4070 0.6904; 0.6853 0.4152 0.9336; 0.6321 0.6446 0.1231; 0.6170 0.6458 0.3742; 0.6302 0.6511 0.6316; 0.6107 0.6505 0.8716; 0.5658 0.9103 0.1818; 0.6836 0.9111 0.4333; 0.5621 0.8998 0.6860; 0.6843 0.9142 0.9349; 0.8816 0.1077 0.1257; 0.8672 0.1063 0.3749; 0.8859 0.1042 0.6252; 0.8614 0.1130 0.8719; 0.8201 0.3430 0.1798; 0.9372 0.3379 0.4321; 0.8177 0.3406 0.6797; 0.9362 0.3414 0.9315; 0.8857 0.6083 0.1254; 0.8655 0.6050 0.3761; 0.8827 0.6061 0.6254; 0.8644 0.6052 0.8760; 0.8156 0.8396 0.1822; 0.9334 0.8387 0.4325; 0.8152 0.8410 0.6807; 0.9306 0.8376 0.9272"}}, "notes_on_the_results": {"doubts": ["In LDA, the Pbcn phase relaxed to a structure nearer to the tetragonal phase. It ended 0.11 Å rms from the pure tetragonal phase, with 0 atoms over 0.7 Å from its sites, and 5% of the way to the antipolar phase."]}, "run_times": ["one phase's search with PET-MAD, and its r²SCAN+rVV10 relaxations in our DFT code, 20 runs (96 atoms): 106 to 676 s each on 8 vCPUs (AMD EPYC).", "tighter r²SCAN+rVV10 relaxations of the phases in our DFT code, 14 runs (96 atoms): 47 to 264 s each on 8 vCPUs (AMD EPYC, Intel Xeon).", "r²SCAN+rVV10 single points in our DFT code, with a search for lower electronic states and Bader charges (96 atoms): 724 s on 16 vCPUs (AMD EPYC).", "the phases, bands and saddle relaxed again in r²SCAN, in our DFT code, with steps from PET-MAD (96 atoms): 1,815 s on 8 vCPUs (AMD EPYC).", "tighter r²SCAN relaxations of the phases in our DFT code (96 atoms): 403 s on 8 vCPUs (Intel Xeon).", "r²SCAN single points in our DFT code, with a search for lower electronic states (96 atoms): 494 s on 16 vCPUs (AMD EPYC).", "the phases, bands and saddle relaxed again in PBEsol, in our DFT code, with steps from PET-MAD (96 atoms): 1,170 s on 8 vCPUs (AMD EPYC).", "tighter PBEsol relaxations of the phases in our DFT code (96 atoms): 198 s on 8 vCPUs (Intel Xeon).", "PBEsol single points in our DFT code, with a search for lower electronic states (96 atoms): 99 s on 16 vCPUs (AMD EPYC).", "the phases, bands and saddle relaxed again in LDA, in our DFT code, with steps from PET-MAD (96 atoms): 2,745 s on 8 vCPUs (AMD EPYC).", "tighter LDA relaxations of the phases in our DFT code (96 atoms): 127 s on 8 vCPUs (AMD EPYC).", "LDA single points in our DFT code, with a search for lower electronic states (96 atoms): 82 s on 16 vCPUs (AMD EPYC).", "HSE06 single points in our DFT code, with a search for lower electronic states (96 atoms): 72 s on one H200.", "r²SCAN+rVV10 single points in our DFT code, with a search for lower electronic states, 3 runs (96 atoms): 132 to 234 s each on 16 vCPUs (AMD EPYC, Intel Xeon).", "HSE06 single points in our DFT code, with a search for lower electronic states (96 atoms): 92 s on one H100."]}